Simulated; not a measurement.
{"formula": "Rb3Sr2SbO6", "space_group": "C2/m", "property": "refractive index and optical absorption", "method": {"name": "r²SCAN by independent particles, moved to HSE06's gap, without excitons, local fields, phonons or spin–orbit coupling", "program": "dft", "known_error": "In our tests on 54 crystals with direct gaps over 1.2 eV, it missed the refractive index measured below the gap by 3% on average, while Abbe numbers were about a quarter too high, and absorption near the edge was often only half the measured."}, "notes": ["If p, d or f levels of Sb form a band edge, spin–orbit coupling mixes them, which can brighten a weak or forbidden transition, though not one that parity forbids, and can shrink the spread between polarisations.", "The onsets share the error of HSE06's gap. In our tests on 31 oxides and halides of Zn, Cd, Ga, In, Ge, Sn or Sb, HSE06's gap was nearly always narrower than the measured one, by 0.55 eV on average.", "The remaining notes are on the crystal's structure and ground state.", "The gap in r²SCAN is typically 20 to 30% too narrow, by our tests."], "values": {"refractive_index_at_long_wavelengths": 1.78, "electronic_permittivity": 3.16, "refractive_index_at_589_nm": 1.81, "refractive_index_at_589_nm_by_polarisation": {"perpendicular to the ab plane": 1.8, "along a": 1.81, "along b": 1.82}, "birefringence_at_long_wavelengths": 0.021, "birefringence_at_589_nm": 0.022, "abbe_number": 36, "onset_of_direct_absorption_at_1_per_μm_eV": 4.24, "onset_above_band_gap_eV": 0.38, "onset_of_direct_absorption_at_10_per_μm_eV": 5.18, "direct_absorption_at_589_nm_per_μm": 0, "efficiency_of_an_ideal_solar_cell_0.5_μm_thick_by_direct_absorption_percent": 0.0}, "structure": {"cell": {"a": 6.176, "b": 10.679, "c": 6.75, "beta": 107.72}, "sites": [["Rb", "2a", 0, 0, 0], ["Rb", "4g", 0, 0.3315, 0], ["Sr", "4h", 0, 0.1666, 0.5], ["Sb", "2d", 0, 0.5, 0.5], ["O", "4i", 0.2855, 0, 0.6803], ["O", "8j", 0.1972, 0.3624, 0.6777]], "relaxed_in": "r²SCAN", "starting_structure": "a calculated one from the Alexandria database"}, "ground_state": {"method": "r²SCAN", "program": "dft", "energy_above_hull_meV_per_atom": 0, "magnetic_order": "none"}, "notes_on_the_results": {"notes": ["Every transition is moved up by 0.96 eV, which makes the least direct gap 3.86 eV, as in HSE06. That is also its band gap.", "The transition across r²SCAN's least direct gap, at Γ, is forbidden or nearly so: its Kane energy 2|p|²/m is under 0.01 eV. The first transition at that point whose mean Kane energy is 1 eV or more lies 0.33 eV higher.", "Direct absorption that is under 1 per μm, but can still matter in a thick piece, begins at the least direct gap of 3.86 eV.", "Some polarisation reaches 1 per μm at 4.20 eV, and at 4.34 eV all of them do, a spread of 0.14 eV. The first polarisation lies nearly perpendicular to the ab plane and the last along b, 90° apart.", "Up to 11 eV, the mean ε₂, smoothed by 0.1 eV, has peaks of 1.4 at 6.0 eV and 5.0 at 8.8 eV."]}, "run_times": {"this_property": ["HSE06 single point with band energies (12 atoms, 45 k-points, bands at 7 k-points): 22 s on 16 vCPUs (Intel Xeon).", "r²SCAN single point with independent-particle optics (12 atoms, 100 k-points, 102 bands, k·p interpolation between the k-points): 43 s on 4 vCPUs (AMD EPYC).", "r²SCAN single point with independent-particle optics (12 atoms, 100 k-points, 1 k-point for the optics, 32 empty bands): 12 s on 4 vCPUs (AMD EPYC).", "Together these used 9.5 vCPU-minutes."]}}